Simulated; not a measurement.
{"film": "amorphous Ga₂O₃", "defect": "one added H", "method": "Plane-wave PAW DFT in VASP 6.6.1, with the potentials In_d, Ga_d_GW, Zn, O and H, at 450 eV, in a periodic amorphous cell of about 72 metal atoms, made self-consistent at the one k-point (¼, ¼, ¼). Each run begins with a rough one in PBEsol, which in a charged cell gives a BRMIX warning, as it starts from neutral atoms. Every run is a single point at a structure that r²SCAN relaxed in our DFT code, in a cell that a learned potential had quenched. A defect's structure is a minimum from a search about one site. It needn't be the lowest there, nor its charge the stable one. The cell has one defect for about 100 O, and a uniform background cancels any charge. Its O are matched to the perfect film's by the least movement, which also names any vacant site, and a distance from the defect is from the nearest of that site and its H. r²SCAN and LAK are meta-GGAs, and HSE06 is a screened hybrid. A quadrupole coupling, as NMR sees it, is C_Q = eQV_zz/h, where V_zz is the largest principal value in size of the electric field gradient at the nucleus, with the atoms at rest and no spin. η is that tensor's asymmetry, from 0 to 1, and near 1 the sign of C_Q means little. Q is 2.85783 for ²H, −25.58 for ¹⁷O, 772 for ¹¹⁵In, 107 for ⁷¹Ga and 122 for ⁶⁷Zn, in mb (Pyykkö, Mol. Phys. 116, 1328, 2018), the last good to 8%. The cores are frozen, so their polarisation is left out. The atoms described are any H, any hydroxyl's O, the nearest metal to any H on metal and, where electrons are trapped, the nearby metal or pair of metals whose spheres gain most s electrons in r²SCAN. Beside an H, those must also match the metals that hold the electrons in our DFT code. If that leaves no O or no metal, the most changed one is added, which is that within 4 Å whose 1s level the defect moves most, up or down. In, Ga and Zn count as bonded to O within 2.65, 2.35 and 2.5 Å, and to H within 2.45, 2.2 and 2.25, and H to O within 1.3.", "film's_making": "The film is modelled by 8 cubic, periodic and stoichiometric cells of 180 atoms, with no surface and no hydrogen of their own. A learned potential cooled each from a melt, at 10 K/ps from 1,900 to 700 K, at no pressure. r²SCAN relaxed the cells to zero pressure, though a cube keeps a shear stress of about 1 GPa, and aged them: it put a vacancy (neutral, and +2) or a proton at each O, or a hydride beside each metal atom, relaxed, undid that and relaxed again, and kept any form that was over 0.04 eV lower with no O–O or metal–metal bond. A wider search can still find lower ones. A sputtered or ALD film isn't made so, and its structure may differ.", "known_errors": "Against PySCF's r²SCAN with all electrons in 11 small molecules, the gradients at In, Ga and Zn were on average 10 to 12% too small with the usual potentials, and 2 to 4% with semicore ones, which free the next s and p shells. With either they were about 4% too small at O, and 3% too large at H. In four cells of amorphous InGaZnO₄, semicore potentials raised In's by 10%, Ga's by 9% and Zn's by 4%. No value here is corrected for that. In five defects' cells with the usual potentials, a cutoff of 600 eV or four k-points moved an element's in r²SCAN by under 1% on average. No larger cell was tried, and no second code has repeated a film.", "lab_check": "Against seven measured couplings of Zn, Ga and O in crystalline oxides and hydroxides, r²SCAN's median miss was 20%, which misses our bar of 15%, LAK's 20% and HSE06's 18%. r²SCAN's were 20 to 26% too small at three Ga, 43% at the one Zn, and up to 17% too large at three O. With semicore potentials, which we tried afterwards, its median miss was 18%. We found none at In or H, or in a film.", "series": "Quadrupole couplings: added H atoms in amorphous Ga₂O₃", "cell": {"name": "cell 2, site 154", "atoms_with_no_defect": "Ga72 O108", "side_Å": 12.88, "film's_density_g/cm³": 5.26}, "charge": "−1", "hydrogen_is": "a hydroxyl", "atoms_within_4_Å_of_the_defect_or_described_below,_by_their_numbers_in_this_cell,_xyz_in_Å": "H 180: 0.00 0.00 0.00; O 154: 0.77 0.43 -0.42; O 87: -1.59 -0.70 0.46; Ga 35: 2.03 -0.78 -1.06; O 120: -1.82 1.74 -0.15; Ga 26: -2.24 -0.01 -1.22; Ga 70: 0.56 1.39 -2.28; O 177: -1.00 0.40 -2.54; Ga 61: -2.17 0.90 1.47; O 145: 0.76 -2.58 0.72; Ga 21: -1.10 -2.38 1.21; O 92: -0.90 0.74 2.82; O 86: 1.40 -2.28 -1.89; Ga 16: -0.34 3.34 0.22; O 83: 2.33 0.48 -2.40; O 125: 0.57 3.08 -1.49; O 105: 3.24 -1.31 0.17; Ga 46: -0.07 2.49 2.57; O 90: -1.37 -3.39 -0.37; Ga 55: 0.44 -3.58 -0.92; Ga 58: 2.50 -2.46 1.44; O 94: -2.71 -1.47 -2.39", "about_this_form": ["Its H is bonded as at charge +1, and metals nearby trap the two further electrons. Except in Ga-rich films with no In, such forms nearly always lie over their site's form at +1 in HSE06, even with the Fermi level at the conduction edge.", "The film doesn't go back once this defect is undone, so its changes include a lasting rearrangement."], "nuclei": [{"nucleus": "²H of atom 180", "is": "a hydroxyl's H", "neighbours_(and_how_many_O_each_metal_has)": "nearest O at 0.978 and 1.80 Å; its O has Ga at 1.85 Å (4 O), Ga at 2.10 Å (5 O)", "C_Q_MHz": {"r²SCAN": 0.246, "LAK": 0.245, "HSE06": 0.247}, "η": {"r²SCAN": 0.05, "LAK": 0.05, "HSE06": 0.05}}, {"nucleus": "¹⁷O of atom 154", "is": "a hydroxyl's O", "neighbours_(and_how_many_O_each_metal_has)": "Ga at 1.85 Å (4 O), Ga at 2.10 Å (5 O); H at 0.978 Å", "from_the_defect_Å": 0.98, "in_the_perfect_film": "Ga at 1.85 Å (5 O), Ga at 1.85 Å (5 O), Ga at 1.96 Å (5 O)", "moved_from_there_Å": 2.59, "in_the_perfect_film_in_r²SCAN": {"C_Q_MHz": 3.53, "η": 0.95}, "C_Q_MHz": {"r²SCAN": -5.45, "LAK": -5.58, "HSE06": -5.53}, "η": {"r²SCAN": 0.92, "LAK": 0.82, "HSE06": 0.93}}, {"nucleus": "⁷¹Ga of atom 46", "is": "a metal with a share of the trapped electrons", "neighbours": "O at 1.88, 1.91 and 1.95 Å; nearest metal Ga at 2.51 Å", "from_the_defect_Å": 3.58, "in_the_perfect_film": "O at 1.85, 1.89, 1.92, 1.92 and 2.02 Å; nearest metal Ga at 2.83 Å", "moved_from_there_Å": 0.86, "s_electrons_gained_in_r²SCAN": 0.17, "in_the_perfect_film_in_r²SCAN": {"C_Q_MHz": -10.1, "η": 0.2}, "C_Q_MHz": {"r²SCAN": 25.2, "LAK": -26.1, "HSE06": 25.7}, "η": {"r²SCAN": 0.96, "LAK": 0.96, "HSE06": 0.99}}, {"nucleus": "⁷¹Ga of atom 16", "is": "a metal with a share of the trapped electrons", "neighbours": "O at 1.95, 1.97, 1.98 and 2.21 Å; nearest metal Ga at 2.51 Å", "from_the_defect_Å": 3.36, "in_the_perfect_film": "O at 1.85, 1.92, 1.92, 1.93 and 2.15 Å; nearest metal Ga at 2.97 Å", "moved_from_there_Å": 0.21, "s_electrons_gained_in_r²SCAN": 0.09, "in_the_perfect_film_in_r²SCAN": {"C_Q_MHz": -10.9, "η": 0.67}, "C_Q_MHz": {"r²SCAN": -17.7, "LAK": -19.3, "HSE06": -18.5}, "η": {"r²SCAN": 0.37, "LAK": 0.35, "HSE06": 0.37}}], "other_atoms_within_4_Å": {"columns": "the atom (and its neighbours), its distance from the defect in Å, C_Q in MHz in the perfect film in r²SCAN, the same here in r²SCAN, LAK and HSE06, and η here in r²SCAN", "rows": ["O 87 (Ga3) 1.80 5.43 -4.68 -4.52 -4.82 0.99", "Ga 35 (4 O) 2.41 35.0 19.8 19.8 20.3 0.71", "O 120 (Ga4) 2.52 -1.82 -2.26 -2.17 -2.38 0.34", "Ga 26 (5 O) 2.55 6.7 5.8 5.9 6.1 0.58", "Ga 70 (5 O, was 4 O) 2.72 22.0 -14.5 -14.8 -15.3 0.83", "O 177 (Ga3) 2.76 5.05 5.12 4.73 5.35 0.43", "Ga 61 (5 O) 2.77 20.8 13.0 13.4 13.6 0.52", "O 145 (Ga3) 2.79 5.36 4.76 4.47 4.91 0.52", "Ga 21 (5 O) 2.89 14.0 13.5 13.4 13.9 0.76", "O 92 (Ga3) 3.06 4.93 6.13 5.80 6.26 0.39", "O 86 (Ga3) 3.28 4.39 4.38 3.93 4.67 0.55", "O 83 (Ga4) 3.38 2.59 1.12 -1.05 1.23 0.99", "O 125 (Ga3) 3.46 6.27 6.23 5.86 6.44 0.25", "O 105 (Ga3) 3.50 4.61 5.53 5.08 5.76 0.32", "O 90 (Ga3) 3.67 5.13 5.05 4.71 5.25 0.70", "Ga 55 (5 O) 3.72 14.8 8.9 8.9 9.2 0.72", "Ga 58 (5 O, was 4 O) 3.79 -11.5 -14.6 -14.6 -15.0 0.52", "O 94 (Ga3) 3.90 5.08 5.05 4.72 5.24 0.47"]}, "run_times": ["r²SCAN ground state, with core levels and field gradients, in VASP, 2 runs (180 to 181 atoms): 375 to 594 s each on 16 vCPUs (AMD EPYC, Intel Xeon).", "LAK ground state, with core levels and field gradients, in VASP (181 atoms): 620 s on 16 vCPUs (Intel Xeon).", "HSE06 ground state, with core levels and field gradients, in VASP (181 atoms): 2,488 s on 16 vCPUs (AMD EPYC)."]}